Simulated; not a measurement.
{"formula": "Y3Mg2AgAu3", "space_group": "Amm2", "property": "Mössbauer parameters", "of": {"nucleus": "197Au"}, "method": {"name": "r²SCAN", "program": "dft", "known_error": "Those of linear gold(I) were 11 to 38% too small, and those of square-planar gold(III) up to 1.9 mm/s off, most of all where the measured one is near zero."}, "notes": ["Spin–orbit coupling is left out, which can move the gradients at and beside Au. In our tests it moved some heavy elements' by next to nothing, and Bi's in Bi₂Se₃ by over half.", "Where the asymmetry is near 1, the signs and Vzz's axis say little.", "The line was fitted to shifts from −1.47 to +2.45 mm/s, so one outside that range may be further off."], "caution": "Some of these results are doubtful; see the notes after them.", "structure": {"cell": {"a": 3.999, "b": 13.062, "c": 7.646}, "sites": [["Y", "2a", 0, 0, 0], ["Y", "4d", 0, 0.1943, 0.3654], ["Mg", "4e", 0.5, 0.1236, 0.7015], ["Ag", "2b", 0.5, 0, 0.3197], ["Au", "2a", 0, 0, 0.5924], ["Au", "4e", 0.5, 0.1728, 0.0651]], "relaxed_in": "r²SCAN", "starting_structure": "a guess, made by putting other elements into another crystal's structure, and relaxing or resizing it with learned potentials"}, "values": {"sites": {"Au1": {"isomer_shift_mm_per_s": null, "quadrupole_splitting_mm_per_s": 0.67, "Vzz_1e21_V_per_m2": 5.5, "asymmetry": 0.98}, "Au2": {"isomer_shift_mm_per_s": null, "quadrupole_splitting_mm_per_s": 1.75, "Vzz_1e21_V_per_m2": 15.9, "asymmetry": 0.51, "Vzz_axis": "along a"}}}, "ground_state": {"method": "r²SCAN", "program": "dft", "energy_above_hull_meV_per_atom": 0, "magnetic_order": "none"}, "notes_on_the_results": {"notes": ["The parameters are for atoms at rest. Velocities are for the γ ray of 77.3 keV. The splitting has the sign of eQVzz, for the ground level's tabulated quadrupole moment Q of +547 mb (Stone, IAEA, INDC(NDS)-0833, 2021). A site's number counts its element's sites in the structure's order.", "At Au1 the isomer shift comes out as +6.16 mm/s.", "At Au1, a coarser mesh of k-points changes the quadrupole splitting by 0.05 mm/s.", "At Au1 the asymmetry is so near 1 that the quadrupole splitting and Vzz have no sign.", "At Au2 the isomer shift comes out as +6.55 mm/s.", "By Löwdin's projections in the DFT code, Au1's d orbitals hold 9.73 electrons, and dxy + dx²−y² − (dxz + dyz)/2 − dz² is −0.04, with z along the axis of Vzz; Au2's d orbitals hold 9.62 electrons, and dxy + dx²−y² − (dxz + dyz)/2 − dz² is +0.01, with z along the axis of Vzz. These counts move charge from anions to cations, so they compare only between sites with like neighbours, and to about 0.03 electron. A positive imbalance makes Vzz more positive, but uneven p orbitals, which aren't counted, often outweigh it.", "The isomer shift is against a source in Pt, from the density at the nucleus by a straight line that is fitted to the measured shifts of 12 sites. It misses those by nearly a fifth of their range, so the shift isn't given as a value."]}, "run_times": {"this_property": ["r²SCAN single point with electric field gradients (9 atoms, 2,048 k-points): 4.3 min on 4 vCPUs (Intel Xeon).", "r²SCAN single point with electric field gradients on a coarser k-mesh as a check (9 atoms, 960 k-points): 2.6 min on 4 vCPUs (Intel Xeon).", "r²SCAN single point (9 atoms, 480 k-points): 63 s on 4 vCPUs (AMD EPYC).", "Together these used 32 vCPU-minutes."]}}